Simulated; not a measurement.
{"formula": "Mg2Al2Se5", "space_group": "P-3m1", "property": "point defect", "of": {"defect": "interstitial H"}, "method": {"name": "DD-RSH-CAM supercell at one k-point, with the atoms held where r²SCAN+rVV10 left them after a search in PBEsol, and corrected for its size", "program": "VASP 6.6.1, with our DFT code for the band gap and the permittivities, and pydefect 0.10.1 for the correction", "known_error": "Hydrogen's levels were 0.13 eV from measured ones on average in eight semiconductors."}, "notes": ["Charges from +1 to −1 were calculated, in a supercell of 63 atoms whose images lie 10.2 Å apart. There, at one mean-value k-point, away from Γ, VASP relaxed eleven defect structures with PBEsol, and then, with r²SCAN+rVV10, the best at each charge that the defect held. A relaxation stops, often at its first step in the second functional, once it is predicted to gain under 4 meV more in the first or 8 meV in the second, and that gain is counted. One that runs out of steps may have up to 50 meV left. The size correction (after Kumagai and Oba) uses a static permittivity of 7.3 to 10.5 by axis.", "Only its likeliest places were calculated, so a lower one may have been missed. Only the nearest neighbours are listed, so longer bonds may be left out.", "The remaining notes are on the crystal's structure and ground state.", "The gap in r²SCAN+rVV10 is typically 20 to 30% too narrow, by our tests."], "structure": {"cell": {"a": 3.873, "c": 16.034}, "sites": [["Mg", "2d", "1/3", "2/3", 0.099], ["Al", "2d", "1/3", "2/3", 0.67], ["Se", "1a", 0, 0, 0], ["Se", "2d", "1/3", "2/3", 0.3956], ["Se", "2d", "1/3", "2/3", 0.8126]], "relaxed_in": "r²SCAN+rVV10", "starting_structure": "a calculated one from the Materials Project"}, "values": {"host_band_gap_eV": 2.7, "stable_charges": [1, -1], "transition_levels": [{"charges": "+1/-1", "above_valence_band_eV": 1.37, "below_conduction_band_eV": 1.33}]}, "ground_state": {"method": "r²SCAN+rVV10", "program": "our DFT code", "energy_above_hull_meV_per_atom": 17, "magnetic_order": "none"}, "notes_on_the_results": {"notes": ["VASP then ran DD-RSH-CAM on three of the defect's structures and on the perfect cell, with the atoms held. Those are the states that were stable in r²SCAN or might become so, and the hybrid hasn't tested any other charge. The valence-band top is the perfect cell's highest level, moved by r²SCAN's step from its k-point to the true top, and the gap of 2.7 eV is DD-RSH-CAM's by our DFT code. DD-RSH-CAM's share of exact exchange falls from 100% at short range to 19% at long range, which is the inverse of the crystal's electronic permittivity, and is half way between at 0.4 Å.", "As the Fermi level rises through the gap, the defect's charge goes from +1 to −1. (+1/−1) lies 1.37 eV above the valence-band top and 1.33 eV below the conduction-band bottom. It takes more than one electron at once (negative U), and there the charge 0 lies 1.11 eV higher.", "Counting from the valence-band top, the study from r²SCAN+rVV10's energies, in HSE06's gap of 2.1 eV, has (+1/−1) at 0.89 eV. That puts (+1/−1) 1.24 eV below HSE06's conduction-band bottom.", "At a charge of +1, it has 1 Se at 1.52 Å. At a charge of −1, it has 3 Al at 1.88 to 1.95 Å."]}, "run_times": {"this_property": ["Our DFT code, r²SCAN DFPT permittivity and Born charges with their ground state (9 atoms, 98 k-points, 300-point k-mesh for the density and further k-points of its own for the field's response): 29 s on 16 vCPUs (AMD EPYC).", "Our DFT code, RPA@r²SCAN dielectric matrix at one q-point with its ground state (9 atoms, 4 k-points, 869 empty bands, 150 eV screening cutoff): 13 s on 16 vCPUs (AMD EPYC).", "Our DFT code, DD-RSH-CAM single point (9 atoms, 72 k-points): 36 s on 16 vCPUs (AMD EPYC).", "Our DFT code, DD-RSH-CAM's screened stand-in single point with band energies (9 atoms, 72 k-points, bands at 1 k-point): 44 s on 16 vCPUs (AMD EPYC).", "Our DFT code, r²SCAN single point, 2 runs (9 atoms): 9 s (72 k-points) and 9 s (225 k-points) on 4 vCPUs (AMD EPYC).", "Our DFT code, r²SCAN single point with band energies, 2 runs (9 atoms, 72 k-points): 9 s (bands at 3 k-points) and 12 s (bands at 55 k-points) on 4 vCPUs (AMD EPYC).", "Our DFT code, HSE06 single point with band energies (9 atoms, 72 k-points, bands at 1 k-point): 37 s on 16 vCPUs (AMD EPYC).", "Our DFT code, r²SCAN single point with band energies (9 atoms, 144 k-points, bands at 4 k-points): 7 s on 4 vCPUs (AMD EPYC).", "Our DFT code, r²SCAN DFPT Γ-point phonons, permittivity and Born charges with their ground state (9 atoms, 98 k-points, 300-point k-mesh for the density and further k-points of its own for the field's response): 44 s on 16 vCPUs (AMD EPYC).", "pydefect, finite-size charge corrections, 19 runs: 3 to 5 s each on 4 vCPUs (AMD EPYC), summing to 74 s.", "Its runs, timed or not, include those on the perfect crystal, and the semilocal search for the defect's structures."]}}